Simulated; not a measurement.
{"formula": "Ba2Pt2Sn", "space_group": "Immm", "property": "electric field gradients and quadrupole couplings", "method": {"name": "r²SCAN", "program": "dft", "known_error": "These runs use's own PAW data, which differ from the ground state's."}, "notes": ["The gradients are for atoms at rest. Vzz is the tensor's principal value of largest size. A coupling is the size of eQVzz/h, for the isotope's tabulated quadrupole moment Q (Stone, IAEA, INDC(NDS)-0833, 2021).", "Spin–orbit coupling is left out, which can move the gradients at and beside Pt and Sn. In our tests it moved some heavy elements' by next to nothing, and Bi's in Bi₂Se₃ by over half.", "We haven't compared a gradient at Pt with measurement, so the known error doesn't cover it."], "caution": "Some of these results are doubtful; see the notes after them.", "values": {"sites": {"Ba": {"Vzz_1e21_V_per_m2": -12.4, "asymmetry": 0.51, "isotope": "137Ba", "quadrupole_coupling_size_MHz": 70.7, "highest_NQR_line_MHz": 36.8}, "Pt": {"Vzz_1e21_V_per_m2": 28.8, "asymmetry": 0.67, "Vzz_axis": "along c"}, "Sn": {"Vzz_1e21_V_per_m2": -6.86, "asymmetry": 0.01}}}, "structure": {"cell": {"a": 4.64, "b": 5.922, "c": 10.047}, "sites": [["Ba", "4i", 0, 0, 0.3018], ["Pt", "4g", 0, 0.2615, 0], ["Sn", "2b", 0, 0.5, 0.5]], "relaxed_in": "r²SCAN", "starting_structure": "a calculated one from the Alexandria database"}, "ground_state": {"method": "r²SCAN", "program": "dft", "energy_above_hull_meV_per_atom": 83, "magnetic_order": "none"}, "notes_on_the_results": {"notes": ["By Löwdin's projections in the DFT code, Pt's d orbitals hold 9.12 electrons, and dxy + dx²−y² − (dxz + dyz)/2 − dz² is −0.13, with z along the axis of Vzz. These counts move charge from anions to cations, so they compare only between sites with like neighbours, and to about 0.03 electron. A positive imbalance makes Vzz more positive, but uneven p orbitals, which aren't counted, often outweigh it.", "The gradient at Pt is what is left of large parts that cancel.", "At Ba and Sn, a coarser mesh of k-points may change the gradient by up to a quarter, or by 0.04 × 10²¹ V/m² where it is small."]}, "run_times": {"this_property": ["r²SCAN single point with electric field gradients (5 atoms, 3,072 k-points): 80 s on 4 vCPUs (Intel Xeon).", "r²SCAN single point with electric field gradients on a coarser k-mesh as a check (5 atoms, 1,536 k-points): 27 s on 4 vCPUs (Intel Xeon).", "r²SCAN single point (5 atoms, 784 k-points): 17 s on 4 vCPUs (AMD EPYC).", "Together these used 8.3 vCPU-minutes."]}}